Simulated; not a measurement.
{"formula": "Rb3RuO3", "space_group": "Cmcm", "property": "refractive index and optical absorption", "method": {"name": "r²SCAN by independent particles, moved to HSE06's gap, without excitons, local fields, phonons or spin–orbit coupling", "program": "dft", "known_error": "We have no test on magnets, and in our tests on 54 other crystals with direct gaps over 1.2 eV, it missed the refractive index measured below the gap by 3% on average."}, "notes": ["The onsets share the error of HSE06's gap. In our one test on a magnet of a 4d or 5d metal HSE06's gap was about 2 eV wider than the measured one, and in 44 magnetic insulators of 3d metals it missed by 0.7 eV on average.", "The remaining notes are on the crystal's structure and ground state.", "r²SCAN can choose the wrong magnetic order, or give one to a crystal that really has none."], "caution": "Some of these results are doubtful; see the notes after them.", "structure": {"cell": {"a": 9.418, "b": 11.452, "c": 5.821}, "sites": [["Rb", "4c", 0, 0.1086, 0.25], ["Rb", "8g", 0.2018, 0.3856, 0.25], ["Ru", "4c", 0, 0.7007, 0.25], ["O", "4c", 0, 0.8644, 0.25], ["O", "8g", 0.176, 0.6376, 0.25]], "relaxed_in": "r²SCAN", "starting_structure": "a calculated one from the Alexandria database"}, "values": {"refractive_index_at_long_wavelengths": 1.84, "electronic_permittivity": 3.39, "refractive_index_at_589_nm": 1.92, "refractive_index_at_589_nm_by_polarisation": {"along a": 1.99, "along b": 1.9, "along c": 1.86}, "birefringence_at_long_wavelengths": 0.088, "birefringence_at_589_nm": 0.124, "abbe_number": null, "onset_of_direct_absorption_at_1_per_μm_eV": 2.51, "onset_above_band_gap_eV": 0.06, "onset_of_direct_absorption_at_10_per_μm_eV": 2.55, "direct_absorption_at_589_nm_per_μm": 0, "efficiency_of_an_ideal_solar_cell_0.5_μm_thick_by_direct_absorption_percent": 6.3}, "ground_state": {"method": "r²SCAN", "program": "dft", "energy_above_hull_meV_per_atom": 0, "magnetic_order": "antiferromagnetic"}, "notes_on_the_results": {"notes": ["Every transition is moved up by 1.43 eV, which makes the least direct gap 2.51 eV, as in HSE06. The band gap in HSE06 is 2.45 eV, and without phonons nothing is absorbed between the two.", "The transition across r²SCAN's least direct gap, at Γ, is weak: its Kane energy 2|p|²/m is 0.02 eV, as a mean over polarisations (0.05 along a, 0.00 along b and 0.00 along c). No transition at that point up to 3.0 eV higher has a mean Kane energy of 1 eV. But absorption is strong just above that gap, so the transition across the least direct gap doesn't describe the edge.", "Some polarisation reaches 1 per μm at 2.51 eV, but from 2.62 to 2.82 eV none does, and only at 3.11 eV do they all. By axis, it is first reached at 2.51 eV along a, 2.55 eV along b and 2.97 eV along c. In between, the strongest absorption falls back to 0.01 per μm, at 2.66 eV.", "Up to 10 eV, the mean ε₂, smoothed by 0.1 eV, has 6 peaks, of which the lowest in energy and the most prominent are 0.33 at 3.2 eV, 4.2 at 6.0 eV, 4.9 at 6.9 eV and 3.7 at 8.3 eV.", "The mean index rises by 0.0637 from 656 to 486 nm, for an Abbe number of 14.4, which doesn't count, since the crystal absorbs at or near those wavelengths.", "Sunlight (AM1.5G) offers 6.8 mA/cm² above the band gap of 2.45 eV, of which a film 500 nm thick on a mirror, with no reflection at its front, absorbs 3.2 by direct transitions. With only the radiative loss of a perfect absorber with that gap, a film's efficiency would be 6.3%. That is as uncertain as the absorption near the edge.", "The shift exceeds the gap that it corrects, so the strength of the absorption near the edge is uncertain. Where that absorption is strong, the index is uncertain too, even at long wavelengths. In a magnet one shift for all transitions is crude, and those within an ion's own shell, which colour many such crystals, are missing.", "A weaker band lies below the main absorption, and the onset at 1 per μm may be either's.", "The remaining notes are on the crystal's structure and ground state.", "Without a U, the gap in r²SCAN of a compound with moments on an open d shell can be several times too narrow.", "The ground state leaves out spin–orbit coupling, which is strong on Ru, and can change or remove the moments, and with them the order and any gap."]}, "run_times": {"this_property": ["HSE06 single point with band energies (14 atoms, 36 k-points, bands at 4 k-points, spin-polarised): 71 s on 16 vCPUs (Intel Xeon).", "r²SCAN single point with independent-particle optics (14 atoms, 120 k-points, 60-point k-mesh for the optics, 130 bands, k·p interpolation between the k-points, spin-polarised): 60 s on 16 vCPUs (Intel Xeon).", "r²SCAN single point with independent-particle optics (14 atoms, 120 k-points, 1 k-point for the optics, 31 empty bands, spin-polarised): 45 s on 16 vCPUs (Intel Xeon).", "Together these used 47 vCPU-minutes."]}}